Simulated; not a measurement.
{"formula": "Hf3Ni4Sb4", "space_group": "I-42m", "property": "band gap", "method": {"name": "HSE06, without phonons or spin–orbit coupling, but for the values that name the coupling", "program": "dft", "known_error": "In our tests on eight compounds of Cr, Fe, Co or Ni without moments, HSE06's gap was always wider than the measured one, by 0.5 to 2.3 eV, about as much as it lay above plain r²SCAN's."}, "notes": ["HSE06's band edges were sought on its k-mesh, at points where the ground state's bands lie at or near their edges, and where its own levels pointed to a narrower gap. So a place that symmetry doesn't fix is usually taken from those bands, and is only rough.", "The change that spin–orbit coupling makes to the gap is from HSE06 made self-consistent with it.", "Coordinates of k are in the reciprocal axes of the conventional cell."], "values": {"band_gap_eV": 0.85, "gap_type": "indirect", "valence_top_at": "Γ", "conduction_bottom_at": "near k = (0.08, 0, 1)", "least_direct_gap_eV": 1.29, "least_direct_gap_at": "near k = (0.1, 0.1, 0)", "band_gap_with_spin_orbit_eV": 0.84, "least_direct_gap_with_spin_orbit_eV": 1.24}, "structure": {"cell": {"a": 6.04, "c": 11.932}, "sites": [["Hf", "2a", 0, 0, 0], ["Hf", "4d", 0, 0.5, 0.25], ["Ni", "8i", 0.2393, 0.2393, 0.1292], ["Sb", "4c", 0, 0.5, 0], ["Sb", "4e", 0, 0, 0.2627]], "relaxed_in": "r²SCAN", "starting_structure": "a calculated one from the Open Quantum Materials Database"}, "ground_state": {"method": "r²SCAN", "program": "dft", "energy_above_hull_meV_per_atom": 0, "band_gap_eV": 0.79, "band_gap_with_spin_orbit_eV": 0.77, "magnetic_order": "none"}, "run_times": {"this_property": ["HSE06 single point with band energies, 2 runs (11 atoms): 38 s (16 k-points, bands at 2 k-points) and 99 s (75 k-points, bands at 9 k-points) on 16 vCPUs (AMD EPYC).", "HSE06+SOC single point with band energies (11 atoms, 16 k-points, bands at 2 k-points): 2.6 min on 32 vCPUs (AMD EPYC).", "Together these used 2.0 vCPU-hours."]}}